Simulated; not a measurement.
{"material": "amorphous Ta₉₂Ti₈ oxide", "family": "optical oxide films and glasses", "design": {"base": "Ta", "second": "Ti", "second_percent": 8, "third": null, "third_percent": 0, "fourth": null, "fourth_percent": 0}, "nominal_atomic_percent": {"O": 71.1, "Ta": 26.59, "Ti": 2.31}, "method": "The learned potential PET-MAD-S 1.6 cooled 6 melts of about 98 atoms (starting temperature 3700 to 4500 K) at 81 to 99 K/ps, with its pressure corrected to DFT's, to 45% of their starting temperature, and then to 300 K in a few ps. r²SCAN+rVV10 then relaxed each glass's atoms and volume at 0 K. Springs kept the hot anions from pairing. So fast a quench leaves more disorder than a real glass has, and the composition may really crystallise or unmix. VASP then calculated the cells in r²SCAN+rVV10 at one k-point, without spin. A cell counts as relaxed if no force is over 0.15 eV/Å. A learned potential proposes how the ions follow a strain or a field, and directions in which it slides are pinned. That can leave one cell's modulus a fifth too high. The moduli are Voigt's averages, an upper bound. Neighbours are counted within 1.32 times the cation's usual distance to its three nearest anions, and their means are over the cations. The mean bond length averages each kind of bond's median. The formation energy is from the elements' crystals and molecules, whose runs had their own cutoff and k-meshes, with no correction. The electrons' responses are plain r²SCAN's. The spectrum is of independent electrons on a finer mesh, with the empty bands raised by HSE06's shift. Tauc's line is fitted where α is 30,000 to 200,000 per cm, and no gap is given where it ends well below the cells' lowest transitions. The index is at 633 nm, from ε∞ in a finite field, with that spectrum's dispersion.", "check_against_measurements": {"summary": "Against measurements on dense films and bulk glasses of oxides and oxynitrides, this method's mean error, and its root-mean-square error in a change, were: density 1% low and 5% (45 cases); Young's modulus 18% low and 21% (29 cases); index 1% high and 3% (34 cases); dielectric constant κ 3% low and 37% (76 cases); Tauc gap 13% low and 23% (31 cases, and 1 with no value). Over amorphous materials of all sorts, they were 1% high and 2% for 50 bond lengths, and 1% high and 13% for 53 coordination numbers. No formation energy or thermal conductivity was compared.", "properties": {"density": {"bar": "met", "least_change_taken_as_resolved": "12%"}, "Young's modulus": {"bar": "missed, with an error in a change of 21% (23% among films), against a bar of 11% and 64% for predicting no change", "least_change_taken_as_resolved": "26%"}, "refractive index": {"bar": "missed, with an error in a change of 4.1% among films, against a bar of 3.5% and 19% for predicting no change", "least_change_taken_as_resolved": "7%"}, "dielectric constant κ": {"bar": "missed, with an error in a change of 37% (45% among films), against a bar of 15% and 90% for predicting no change", "least_change_taken_as_resolved": "57%"}, "Tauc gap": {"bar": "missed, with an error in a change of 23%, against a bar of 9% and 39% for predicting no change", "least_change_taken_as_resolved": "26%"}, "mean bond length": {"bar": "missed, with an error in a change of 2.7% among films, against a bar of 2% and 22% for predicting no change", "least_change_taken_as_resolved": "4%"}, "mean coordination number": {"bar": "missed, with an error in a change of 13% (15% among films), against a bar of 10% and 69% for predicting no change", "least_change_taken_as_resolved": "17%"}}}, "density_g_per_cm3": {"mean": 7.173, "standard_error": 0.075, "cells": 6}, "youngs_modulus_gpa": {"mean": 87.771, "standard_error": 4.8, "cells": 6}, "refractive_index": {"mean": 2.104, "standard_error": 0.015, "cells": 4}, "static_dielectric_constant": {"mean": 18.714, "standard_error": 0.811, "cells": 4}, "tauc_gap_ev": {"mean": 4.582, "standard_error": 0.044, "cells": 4}, "mean_coordination": {"mean": 5.582, "standard_error": 0.048, "cells": 6}, "mean_bond_length_angstrom": {"mean": 1.956, "standard_error": 0.007, "cells": 6}, "formation_energy_ev_per_atom": {"mean": -3.033, "standard_error": 0.005, "cells": 6}, "reuss_lower_bound_on_youngs_modulus_gpa": 76.131, "neighbours": {"O": {"Ta": {"number": 2.1, "median_distance_angstrom": 1.962}, "Ti": {"number": 0.17, "median_distance_angstrom": 1.892}}, "Ta": {"O": {"number": 5.628, "median_distance_angstrom": 1.962}}, "Ti": {"O": {"number": 5.071, "median_distance_angstrom": 1.892}}}, "spectrum": {"note": "Near and below the gap it includes the defect states that so fast a quench leaves.", "photon_energy_ev": [3.6, 4.1, 4.6, 5.1, 5.6, 6.1, 6.6, 7.1, 7.6], "epsilon_2": [0.0, 0.0, 0.064, 0.756, 2.647, 4.746, 5.724, 5.489, 5.09]}, "notes_on_the_results": {"remarks": ["HSE06's highest filled and lowest empty levels at Γ, which may be a defect's, lie 4.34, 4.45, 4.65, 4.40 eV apart in the cells. It puts the six levels on each side of the gap 1.11 eV further apart, on average, than r²SCAN does.", "Tauc's line is fitted to the cells' mean r²SCAN spectrum of independent electrons, raised by that much, where α is 30,000 to 200,000 cm⁻¹. α first reaches 10,000 cm⁻¹ at 4.70 eV and 100,000 cm⁻¹ at 5.20 eV.", "The cells' own indices are 2.116, 2.087, 2.071, 2.141, and those cells' mean density is 7.164 g/cm³."]}, "run_times": ["melt and quench on the learned potential PET-MAD-S 1.6 (with VASP's single points, to correct its pressure), 6 runs (97 to 100 atoms): 4,490 to 9,214 s each on 4 vCPUs (AMD EPYC, Intel Xeon).", "r²SCAN+rVV10 relaxation in VASP, 6 runs (97 to 100 atoms): 540 to 2,455 s each on 16 vCPUs (AMD EPYC, Intel Xeon).", "r²SCAN response to a field in VASP, 4 runs (97 to 100 atoms): 1,569 to 3,670 s each on 16 vCPUs (AMD EPYC).", "r²SCAN+rVV10 force constants in VASP, 4 runs (97 to 100 atoms): 611 to 1,099 s each on 16 vCPUs (AMD EPYC).", "r²SCAN+rVV10 elastic constants in VASP, 6 runs (97 to 100 atoms): 889 to 1,418 s each on 16 vCPUs (AMD EPYC, Intel Xeon).", "HSE06 levels in VASP, 4 runs (97 to 100 atoms): 264 to 354 s each on 16 vCPUs (AMD EPYC, Intel Xeon).", "r²SCAN optical spectrum in VASP, 4 runs (97 to 100 atoms): 375 to 970 s each on 16 vCPUs (AMD EPYC)."]}